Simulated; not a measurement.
{"formula": "Rb4Ce3SbSe8", "space_group": "R-3m", "property": "Mössbauer parameters", "of": {"nucleus": "121Sb"}, "method": {"name": "r²SCAN+rVV10", "program": "dft", "known_error": "In our tests its isomer shifts missed 16 measured ones by 0.5 mm/s on average, and its quadrupole couplings missed 83 measured ones of various elements, three of them Sb's, by 10% in the median."}, "notes": ["The parameters are for atoms at rest. Velocities are for the γ ray of 37.13 keV. The coupling is eQVzz, for the ground level's tabulated quadrupole moment Q of −543 mb (Stone, IAEA, INDC(NDS)-0833, 2021).", "The hyperfine field rests on the calculated magnetic order, leaves out its orbital and dipolar parts, and isn't given as a value. At Sb in Pd₂MnSb it was 15% too large (Phys. Rev. C 13, OSTI 7362589).", "The isomer shift is against InSb, from the density at the nucleus by a straight line that is fitted to the measured shifts of 16 sites. In our tests that line put InSb itself at +0.47 mm/s, and not at zero. How well it ranks similar crystals hasn't been tested.", "Spin–orbit coupling is left out, which can move the gradients at and beside Ce and Sb. In our tests it moved some heavy elements' by next to nothing, and Bi's in Bi₂Se₃ by over half.", "The gradients are those of the magnetic state, whose order, uneven filling of the orbitals or slight distortion can give a site a gradient or an asymmetry that the structure's symmetry forbids.", "The remaining notes are on the crystal's structure and ground state.", "r²SCAN leaves the 4f electron of trivalent Ce at the Fermi level, which can make an insulator a metal. A partly filled 4f shell has several states in r²SCAN, and a calculation can end in one that is up to 0.1 eV per atom above the lowest.", "r²SCAN+rVV10 can choose the wrong magnetic order, or give one to a crystal that really has none."], "caution": "The crystal's structure or ground state is in some doubt; see the notes after the results.", "values": {"sites": {"Sb": {"isomer_shift_mm_per_s": -8.09, "quadrupole_coupling_mm_per_s": 1.42, "Vzz_1e21_V_per_m2": -3.23, "asymmetry": 0.0, "Vzz_axis": "along c", "contact_hyperfine_field_T": null}}}, "structure": {"cell": {"a": 8.708, "c": 23.624}, "sites": [["Rb", "3a", 0, 0, 0], ["Rb", "9e", 0.5, 0, 0], ["Ce", "9d", 0.5, 0, 0.5], ["Sb", "3b", 0, 0, 0.5], ["Se", "6c", 0, 0, 0.2347], ["Se", "18h", 0.1632, 0.8368, 0.567]], "relaxed_in": "r²SCAN+rVV10", "starting_structure": "a calculated one from the Alexandria database"}, "ground_state": {"method": "r²SCAN+rVV10", "program": "dft", "energy_above_hull_meV_per_atom": 14, "magnetic_order": "ferrimagnetic", "kind_of_order_is_decided_in_this_method": false}, "notes_on_the_results": {"notes": ["At Sb the calculation gives a contact hyperfine field of −1.5 T, counted as positive along the crystal's net spin moment.", "By Löwdin's projections, Sb's valence shell holds 1.94 s and 2.31 p electrons, of which the p orbital along the axis of Vzz holds 0.80 electrons, and the two across it 0.76 each on average. These counts move charge from anions to cations, so they compare only between sites with like neighbours, and to about 0.03 electron. In our tests an imbalance of under 0.2 electron followed the gradient poorly. In a few test crystals an s electron was worth about −19 mm/s of shift, and a p electron +1.", "The remaining notes are on the crystal's structure and ground state.", "The magnetic order is undecided, since the lowest states are too close to rank with confidence.", "Beside the open 4f shell of trivalent Ce, the gap in r²SCAN+rVV10 usually opens at the 4f levels, and one of this size was typically a third of HSE06's in our tests."]}, "run_times": {"this_property": ["r²SCAN+rVV10 single point with electric field gradients (16 atoms, 108 k-points, spin-polarised): 4.8 min on 16 vCPUs (Intel Xeon).", "r²SCAN+rVV10 single point (16 atoms, 108 k-points, spin-polarised): 7.2 min on 16 vCPUs (Intel Xeon).", "Together these used 3.2 vCPU-hours."]}}